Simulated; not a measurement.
{"formula": "K2HgSnO4", "space_group": "C2", "property": "effective masses", "method": {"name": "r²SCAN without spin–orbit coupling or phonons, as the bare bands' conductivity masses, averaged over each edge's carriers at 300 K", "program": "The DFT code and BoltzTraP2 26.3.1", "known_error": "In our tests against HSE06 with spin–orbit coupling, r²SCAN's mean masses were 8% off for the electrons of 12 semiconductors and 13% off for the holes of nine, which were mostly too light."}, "notes": ["A carrier's mass is the harmonic mean over directions.", "The distance to the next band is the least at one k-point, among the states within 0.1 eV of the edge.", "Spin–orbit coupling on its heavy atoms can change the masses markedly.", "Coordinates of k are in the reciprocal axes of the conventional cell.", "The remaining notes are on the crystal's structure and ground state.", "The gap of an oxide of Zn, Cd, In or tetravalent Sn in r²SCAN is often half the real one."], "values": {"electron_mass_mₑ": 0.5, "electron_masses_by_direction_mₑ": {"at 11° from the normal to the ab plane": 0.36, "along b": 0.59, "at 11° from a": 0.64}, "electron_density_of_states_mass_mₑ": 0.51, "effective_density_of_conduction_states_at_300_K_per_cm3": 9e+18, "conduction_bottom_at": "Γ", "distance_to_the_next_conduction_band_eV": 3.37, "hole_mass_mₑ": 2.7, "hole_masses_by_direction_mₑ": {"at 5° from a": 1.8, "along b": 2.5, "at 5° from the normal to the ab plane": 6.1}, "hole_density_of_states_mass_mₑ": 4.1, "effective_density_of_valence_states_at_300_K_per_cm3": 2.1e+20, "valence_top_at": "near k = (0.98, 0, −0.18)", "distance_to_the_next_valence_band_eV": 0.49}, "structure": {"cell": {"a": 8.119, "b": 7.624, "c": 6.022, "beta": 130.67}, "sites": [["K", "2a", 0, 0, 0], ["K", "2b", 0, 0.2272, 0.5], ["Hg", "2a", 0, 0.5085, 0], ["Sn", "2b", 0, 0.7021, 0.5], ["O", "4c", 0.1657, 0.5384, 0.4449], ["O", "4c", 0.2138, 0.8029, 0.8865]], "relaxed_in": "r²SCAN", "starting_structure": "a calculated one from the Alexandria database"}, "ground_state": {"method": "r²SCAN", "program": "dft", "energy_above_hull_meV_per_atom": 82, "magnetic_order": "none"}, "run_times": {"this_property": ["r²SCAN single point with band energies, 2 runs (8 atoms, 60 k-points): 13 s (bands at 1 k-point) and 26 s (bands at 116 k-points) on 4 vCPUs (Intel Xeon).", "r²SCAN single point with band energies, 4 runs (8 atoms, 60 k-points): from 7 s to 14 s (both of those: bands at 320 k-points) on 16 vCPUs, summing to 46 s.", "BoltzTraP2, band interpolation and Boltzmann transport (8 atoms, 2 bands, 597 irreducible k-points): 7 s on 4 vCPUs (Intel Xeon).", "Together these used 15 vCPU-minutes."]}}